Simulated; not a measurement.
{"formula": "Sr2ZnSnO5", "space_group": "Cmc2_1", "property": "lattice thermal conductivity", "of": {"temperature_K": 300}, "method": {"name": "the phonons' Boltzmann equation by relaxation times, with three-phonon and isotope scattering, and wave-like tunnelling between branches, on forces from r²SCAN", "program": "The DFT code and phono3py 4.13, with our own scripts for the force constants", "known_error": "In our tests near 300 K, some in PBEsol, crystals that were too anharmonic for this method or had imaginary modes came out at 0.3 to 4 times the measured value."}, "notes": ["The crystal is taken as perfectly ordered, and any mixing of its elements on one kind of site, as in a solid solution, would usually lower the conductivity, and greatly if their masses differ widely.", "An element's sites are numbered in the order in which the structure lists them.", "Wavevectors q are in the reciprocal axes of the conventional cell. After ≡ comes the shortest equivalent one.", "The values leave out spin–orbit coupling.", "The remaining notes are on the crystal's structure and ground state.", "The gap of an oxide of Zn, Cd, In or tetravalent Sn in r²SCAN is often half the real one."], "caution": "Some of these results are doubtful; see the notes after them.", "structure": {"cell": {"a": 3.305, "b": 14.142, "c": 10.568}, "sites": [["Sr", "4a", 0, 0.1007, 0], ["Sr", "4a", 0, 0.1309, 0.3769], ["Zn", "4a", 0, 0.4608, 0.2296], ["Sn", "4a", 0, 0.2143, 0.6637], ["O", "4a", 0, 0.067, 0.6385], ["O", "4a", 0, 0.28, 0.033], ["O", "4a", 0, 0.3055, 0.2901], ["O", "4a", 0, 0.357, 0.6814], ["O", "4a", 0, 0.4971, 0.8982]], "relaxed_in": "r²SCAN", "starting_structure": "a calculated one from the Alexandria database"}, "values": {"conductivity_W_per_m_K": null}, "ground_state": {"method": "r²SCAN", "program": "dft", "energy_above_hull_meV_per_atom": 67, "magnetic_order": "none"}, "notes_on_the_results": {"notes": ["The conductivity isn't settled, since the fitted force constants give imaginary phonons, among them one of 9i cm⁻¹ at the zone-boundary point q = (1, 0, 0) ≡ (0, 1, 0) (in the Brillouin zone of Cmc2_1), with 47% of its kinetic energy on Zn, 35% on Sr (34% on Sr1) and 12% on Sn, which may be the fit's error or a real instability.", "With the imaginary modes simply left out, phono3py gives 2.3 W/(m K) at 300 K, as a mean over directions, with principal values from 1.6 to 3.6. That is by relaxation times and tunnelling, and without four-phonon scattering. It may be far off, and counts as no value. In our test in DFT, five real crystals with modes of up to 110i cm⁻¹ came out at 0.3 to 1.9 times their measured conductivities.", "Its harmonic spectrum, by frozen waves, leaves it unsettled whether any mode is imaginary. The lowest came out at 6i cm⁻¹ at the zone-boundary point q = (1, 0, 0) ≡ (0, 1, 0)."]}, "run_times": {"this_property": ["Drawing of randomly displaced supercells: 1 s on 4 vCPUs (Intel Xeon).", "r²SCAN single point, 18 runs: from 13 s (54 atoms, 4 k-points) to 23 s (90 atoms, 2 k-points) on 4 vCPUs (AMD EPYC), summing to 5.8 min.", "r²SCAN single point, 64 runs: from 8 s (72 atoms, 4 k-points) to 29 s (90 atoms, 2×2×2 k-mesh) on 16 vCPUs (AMD EPYC), summing to 14 min.", "r²SCAN DFPT permittivity and Born charges with their ground state (18 atoms, 80 k-points, further k-points of its own for the field's response): 30 s on 16 vCPUs (AMD EPYC).", "phono3py, harmonic phonons, after a fit of force constants to given forces (18 atoms, 390 q-points): 1.7 min on 16 vCPUs (AMD EPYC).", "phono3py, phonon Boltzmann transport by relaxation times with three-phonon scattering, after a fit of force constants to given forces (18 atoms, 390 q-points): 3.3 min on 16 vCPUs (AMD EPYC).", "Together these used 5.6 vCPU-hours."]}}